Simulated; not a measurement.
{"material": "Os(0001) on WSi₂(101) (molybdenum disilicide structure)", "family": "metal films on ceramics with which they would react", "design": {"metal": "Os(0001)", "substrate": "WSi2(101)"}, "interface": "Os(0001) on WSi₂(101) (molybdenum disilicide structure)", "metal_structure": "hcp", "model": "A clean film on a clean face, at 0 K. It is strained to a common cell with at least six of its atoms to a layer, and never to a smaller one or a multiple of that, even where the two lattices match, so it usually meets the face at many different sites. The work of adhesion is the work to part them, or twice the metal's surface energy if that is less. The contact angle follows from it by the Young–Dupré equation.", "method": "r²SCAN+rVV10 with PAW at 450 eV, in the DFT code. The learned potential PET-MAD searched for the face's reconstruction and the film's placing, and DFT relaxed the lowest that it found, with the ceramic's lower half held and the film's outer layers rigid. There is no dipole correction. Each material's crystal and surface energy, and an insulator's band edges, were calculated once beforehand, and aren't among this design's timed runs.", "check_against_measurements": {"summary": "This method failed its check. On 45 pairs that would react, changes in the work of adhesion were 1.3 J/m² from those of liquid drops, mostly read at second hand, where 0.45 was allowed and predicting none gives 0.94. Under half of the large changes had the right sign. The drops' works were divided by 0.78, for temperature. A real drop lies on the products of its reaction, while this film lies on the unreacted crystal. The angle was not scored, and the height and any barrier are unchecked.", "properties": {}}, "work_of_adhesion_J_per_m2": 4.71, "work_to_part_J_per_m2": 4.71, "work_to_part_before_sides_relax_J_per_m2": 5.33, "work_to_part_by_PET_MAD_J_per_m2": 3.98, "given_back_as_sides_relax_J_per_m2": {"film": 0.22, "ceramic": 0.4}, "contact_angle_degrees": 73, "metal_surface_energy_J_per_m2": 3.64, "ceramic_surface_energy_mean_of_both_faces_J_per_m2": 2.57, "first_layer_above_highest_ceramic_atom_angstrom": 1.83, "first_layer_to_nearest_ceramic_atom": {"Os–Si": {"least_angstrom": 2.23, "mean_angstrom": 2.45, "film_atoms": 12, "film_atoms_near_the_least": 9, "near_means_within_angstrom": 0.35}, "Os–W": {"least_angstrom": 2.82, "mean_angstrom": 3.04, "film_atoms": 12, "film_atoms_near_the_least": 10, "near_means_within_angstrom": 0.35}}, "in_the_top_angstrom_of_a_cell_of_the_bare_face": "1 Si and 1 W", "area_angstrom2": 81.1, "film_principal_strains": [0.029, 0.0167], "angle_as_laid_between_film_shortest_in_plane_bond_and_face_shortest_repeat_degrees": 30.3, "k_mesh": [3, 3, 1], "crystals": ["WSi₂ is indexed in I4/mmm, with a = 3.205 Å, c = 7.796 Å, as DFT relaxed it. It started from the Crystallography Open Database's entry 1532195, which PET-MAD relaxed first."], "structure_relaxed_by_PET_MAD": {"cell_angstrom": [[-7.878, 2.996, 0.0], [-3.418, -8.988, 0.0], [0.0, 0.0, 26.999]], "elements": ["Si", "Si", "Si", "Si", "Si", "Si", "W", "W", "W", "W", "W", "W", "Si", "Si", "Si", "Si", "Si", "Si", "Si", "Si", "Si", "Si", "Si", "Si", "W", "W", "W", "W", "W", "W", "Si", "Si", "Si", "Si", "Si", "Si", "Si", "Si", "Si", "Si", "Si", "Si", "W", "W", "W", "W", "W", "W", "Si", "Si", "Si", "Si", "Si", "Si", "Os", "Os", "Os", "Os", "Os", "Os", "Os", "Os", "Os", "Os", "Os", "Os", "Os", "Os", "Os", "Os", "Os", "Os", "Os", "Os", "Os", "Os", "Os", "Os", "Os", "Os", "Os", "Os", "Os", "Os", "Os", "Os", "Os", "Os", "Os", "Os", "Os", "Os", "Os", "Os", "Os", "Os", "Os", "Os", "Os", "Os", "Os", "Os"], "positions_angstrom": [[-5.544, -4.75, 5.5], [-10.053, -4.75, 5.5], [-4.405, -1.754, 5.5], [-8.914, -1.754, 5.5], [-6.684, -7.746, 5.5], [-7.774, 1.242, 5.5], [-3.324, -3.881, 6.45], [-7.833, -3.881, 6.45], [-2.185, -0.885, 6.45], [-6.694, -0.885, 6.45], [-4.464, -6.877, 6.45], [-5.554, 2.111, 6.45], [-5.611, -3.011, 7.328], [-10.12, -3.011, 7.328], [-4.471, -0.015, 7.328], [-8.98, -0.015, 7.328], [-6.75, -6.007, 7.328], [-7.841, 2.981, 7.328], [-4.492, -5.151, 8.339], [-9.001, -5.151, 8.339], [-3.353, -2.155, 8.339], [-7.862, -2.155, 8.339], [-2.213, 0.842, 8.339], [-6.722, 0.842, 8.339], [-2.23, -4.296, 9.342], [-6.739, -4.296, 9.342], [-1.091, -1.3, 9.342], [-5.6, -1.3, 9.342], [-3.37, -7.292, 9.342], [-4.46, 1.696, 9.342], [-4.5, -3.474, 10.316], [-9.022, -3.44, 10.37], [-3.332, -0.408, 10.306], [-7.846, -0.45, 10.308], [-5.636, -6.427, 10.39], [-6.729, 2.573, 10.362], [-3.339, -5.55, 11.376], [-7.846, -5.581, 11.372], [-2.22, -2.589, 11.201], [-6.743, -2.632, 11.284], [-1.082, 0.378, 11.355], [-5.574, 0.449, 11.274], [-5.615, -4.684, 12.394], [-10.156, -4.715, 12.34], [-4.479, -1.72, 12.096], [-8.969, -1.655, 12.304], [-3.367, 1.238, 12.37], [-7.88, 1.206, 12.283], [-3.296, -3.6, 13.169], [-7.958, -3.807, 13.235], [-2.308, -1.072, 13.132], [-6.596, -0.922, 12.981], [-4.586, -6.854, 13.148], [-5.683, 2.134, 13.188], [-10.499, -9.693, 15.181], [-12.667, -11.48, 15.062], [-8.826, -5.231, 15.072], [-10.926, -6.983, 15.054], [-13.027, -8.758, 14.937], [-15.336, -10.578, 15.134], [-11.317, -4.232, 15.137], [-13.605, -5.878, 15.131], [-15.773, -7.714, 15.004], [-9.946, -12.478, 15.103], [-14.039, -3.232, 14.99], [-8.255, -7.99, 15.106], [-9.907, -8.196, 17.195], [-12.12, -9.978, 17.202], [-11.607, -12.716, 17.18], [-10.356, -5.492, 17.218], [-12.538, -7.237, 17.164], [-14.689, -8.966, 17.133], [-14.226, -11.72, 17.214], [-12.988, -4.438, 17.21], [-15.154, -6.254, 17.195], [-9.43, -10.96, 17.192], [-16.9, -10.729, 17.218], [-7.734, -6.473, 17.174], [-10.478, -9.721, 19.344], [-12.646, -11.469, 19.344], [-8.769, -5.227, 19.344], [-10.936, -6.975, 19.344], [-13.104, -8.723, 19.344], [-15.272, -10.47, 19.344], [-11.395, -4.228, 19.344], [-13.562, -5.976, 19.344], [-15.73, -7.724, 19.344], [-10.019, -12.468, 19.344], [-14.021, -3.23, 19.344], [-8.31, -7.974, 19.344], [-9.908, -8.223, 21.499], [-12.076, -9.971, 21.499], [-11.617, -12.717, 21.499], [-10.367, -5.477, 21.499], [-12.534, -7.224, 21.499], [-14.702, -8.972, 21.499], [-14.243, -11.719, 21.499], [-12.993, -4.478, 21.499], [-15.16, -6.226, 21.499], [-9.45, -10.97, 21.499], [-16.87, -10.72, 21.499], [-7.741, -6.476, 21.499]]}, "structure_relaxed_by_DFT": {"cell_angstrom": [[-7.878, 2.996, 0.0], [-3.418, -8.988, 0.0], [0.0, 0.0, 26.999]], "elements": ["Si", "Si", "Si", "Si", "Si", "Si", "W", "W", "W", "W", "W", "W", "Si", "Si", "Si", "Si", "Si", "Si", "Si", "Si", "Si", "Si", "Si", "Si", "W", "W", "W", "W", "W", "W", "Si", "Si", "Si", "Si", "Si", "Si", "Si", "Si", "Si", "Si", "Si", "Si", "W", "W", "W", "W", "W", "W", "Si", "Si", "Si", "Si", "Si", "Si", "Os", "Os", "Os", "Os", "Os", "Os", "Os", "Os", "Os", "Os", "Os", "Os", "Os", "Os", "Os", "Os", "Os", "Os", "Os", "Os", "Os", "Os", "Os", "Os", "Os", "Os", "Os", "Os", "Os", "Os", "Os", "Os", "Os", "Os", "Os", "Os", "Os", "Os", "Os", "Os", "Os", "Os", "Os", "Os", "Os", "Os", "Os", "Os"], "positions_angstrom": [[-5.544, -4.75, 5.5], [-10.053, -4.75, 5.5], [-4.405, -1.754, 5.5], [-8.914, -1.754, 5.5], [-6.684, -7.746, 5.5], [-7.774, 1.242, 5.5], [-3.324, -3.881, 6.45], [-7.833, -3.881, 6.45], [-2.185, -0.885, 6.45], [-6.694, -0.885, 6.45], [-4.464, -6.877, 6.45], [-5.554, 2.111, 6.45], [-5.611, -3.011, 7.328], [-10.12, -3.011, 7.328], [-4.471, -0.015, 7.328], [-8.98, -0.015, 7.328], [-6.75, -6.007, 7.328], [-7.841, 2.981, 7.328], [-4.492, -5.151, 8.339], [-9.001, -5.151, 8.339], [-3.353, -2.155, 8.339], [-7.862, -2.155, 8.339], [-2.213, 0.842, 8.339], [-6.722, 0.842, 8.339], [-2.23, -4.296, 9.342], [-6.739, -4.296, 9.342], [-1.091, -1.3, 9.342], [-5.6, -1.3, 9.342], [-3.37, -7.292, 9.342], [-4.46, 1.696, 9.342], [-4.489, -3.476, 10.278], [-9.026, -3.446, 10.355], [-3.326, -0.412, 10.276], [-7.845, -0.446, 10.298], [-5.65, -6.427, 10.365], [-6.735, 2.573, 10.359], [-3.344, -5.528, 11.356], [-7.866, -5.576, 11.355], [-2.223, -2.586, 11.199], [-6.758, -2.613, 11.255], [-1.096, 0.357, 11.353], [-5.604, 0.434, 11.275], [-5.648, -4.646, 12.402], [-10.195, -4.696, 12.349], [-4.471, -1.727, 12.021], [-8.987, -1.627, 12.325], [-3.414, 1.234, 12.401], [-7.912, 1.173, 12.342], [-3.31, -3.581, 13.147], [-7.986, -3.782, 13.198], [-2.355, -1.071, 13.132], [-6.492, -1.028, 13.025], [-4.642, -6.824, 13.118], [-5.724, 2.147, 13.168], [-10.665, -9.56, 15.074], [-12.77, -11.432, 14.997], [-8.904, -5.174, 15.031], [-11.027, -6.864, 14.995], [-13.104, -8.682, 14.928], [-15.421, -10.502, 15.089], [-11.384, -4.178, 15.096], [-13.69, -5.818, 15.083], [-15.857, -7.646, 14.964], [-10.004, -12.432, 15.052], [-14.106, -3.161, 14.958], [-8.312, -7.92, 15.076], [-10.004, -8.131, 17.14], [-12.192, -9.937, 17.15], [-11.687, -12.649, 17.13], [-10.441, -5.426, 17.178], [-12.605, -7.155, 17.12], [-14.782, -8.9, 17.108], [-14.314, -11.651, 17.167], [-13.07, -4.386, 17.165], [-15.24, -6.201, 17.154], [-9.525, -10.879, 17.123], [-16.976, -10.66, 17.174], [-7.81, -6.41, 17.138], [-10.562, -9.658, 19.247], [-12.729, -11.405, 19.247], [-8.852, -5.164, 19.247], [-11.02, -6.911, 19.247], [-13.188, -8.659, 19.247], [-15.355, -10.407, 19.247], [-11.479, -4.165, 19.247], [-13.646, -5.912, 19.247], [-15.814, -7.66, 19.247], [-10.103, -12.404, 19.247], [-14.105, -3.166, 19.247], [-8.394, -7.91, 19.247], [-9.992, -8.159, 21.403], [-12.16, -9.907, 21.403], [-11.701, -12.654, 21.403], [-10.45, -5.413, 21.403], [-12.618, -7.161, 21.403], [-14.786, -8.909, 21.403], [-14.327, -11.655, 21.403], [-13.076, -4.414, 21.403], [-15.244, -6.162, 21.403], [-9.533, -10.906, 21.403], [-16.953, -10.656, 21.403], [-7.824, -6.412, 21.403]]}, "notes_on_the_results": {"warnings": ["By PET-MAD's energies of known phases, these two would react, by 0.12 eV an atom. This is their contact before any new phase has grown."]}, "run_times": ["search of a film's placings with PET-MAD (102 atoms): 59 s on 16 vCPUs (Intel Xeon).", "r²SCAN+rVV10 relaxation of a slab, 5 runs (48 to 102 atoms): 20 to 397 s each on 16 vCPUs (AMD EPYC, Intel Xeon)."]}